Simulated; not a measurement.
{"series": "A molecule breaks one of a surface atom's bonds (the etchant: H₂O; the proton's relay: none; the surface: α-cristobalite SiO₂(101) with 4.9 single silanols per nm²; the site: 1; the bond: to X; the atom's end groups: X; the atom's bonds to the solid: 3)", "what_changes": "the halogen X", "about": "These values are gathered from the members' own records, and the series may have further members that aren't given here. A pair of members is compared in the methods that have both. The methods disagree on it if two put it in opposite orders, each by more than any stated margin, and it's otherwise too close to tell if one is within that margin. Signs are counted likewise. A percentage is null where the mean size is within the margin. Agreement between methods doesn't show that they're right.", "quantities": [{"quantity": "the barrier from the lowest earlier minimum on the surface to the saddle, in eV"}, {"quantity": "the largest rise on the whole way from the reactants to the products, any desorption included, in eV"}, {"quantity": "the saddle's energy from the gas, in eV", "methods_and_checks": ["Plane-wave PAW DFT on slabs in VASP 6.6.1, with no zero-point terms. A learned potential proposed the structures, r²SCAN+rVV10 converged them, and any other method is a single point on those. Where 17 saddles from the same search were set against experiments, mostly for small molecules on silicon and metals, r²SCAN+rVV10's energy from the gas was off by 0.38 eV on average (70% of their mean size), and too low in 16. Against seven measured activation energies of eliminations from silanes, halodisilanes and germanes in the gas, r²SCAN+rVV10 with zero-point terms was off by 0.18 eV on average (8%), and missed our mark on the changes between like reactions (0.28 eV off, or about 100% of their mean size). On those molecules ωB97M-V (7%) and CCSD(T) (5%) met our marks. The highest step of one atom's removal didn't predict the measured activation energies of eight whole etches of Si and SiO₂, and missed our mark. Three of those, all by halogens or their atoms, had a stage for which no path to a stable product was found, and the other five were off by 0.8 eV on average (about 80%). These checks, and any counts of repeated searches, are from calculations in our DFT code, another code. The quickest 26 of 28 steps that were searched afresh in both codes had the same sort of outcome, though in one a search found only a part of the path. Their r²SCAN+rVV10 barriers and other energies differed by a mean 0.018 eV (under 2%), and by at most 0.05 eV but for two reaction energies (0.13 and 0.28 eV), whose searches probably found different products. The other 2 weren't compared. RPBE has no dispersion term, so can put a state that dispersion binds, as it does a large adsorbed molecule, far too high. The methods' agreement is therefore also counted without it. A value “on a cluster” is a hybrid's on the slab, corrected to the named method on a cluster that is cut from it, and so isn't independent of that hybrid's."], "agreement": {"margin": 0.03, "all methods but CCSD(T) on a cluster and RPBE and ωB97M-V on a cluster": {"on_each_pair's_order": {"agree": 0, "disagree": 0, "too_close_to_tell": 1}}, "all methods": {"on_each_pair's_order": {"agree": 0, "disagree": 0, "too_close_to_tell": 1}}, "HSE06-D3(BJ) against r²SCAN+rVV10": {"on_each_pair's_order": {"agree": 0, "disagree": 0, "too_close_to_tell": 1}, "mean_difference": 0.115, "mean_absolute_difference_as_percent_of_the_mean_size": 38.3}, "rev-vdW-DF2 against r²SCAN+rVV10": {"on_each_pair's_order": {"agree": 1, "disagree": 0}, "mean_difference": 0.04, "mean_absolute_difference_as_percent_of_the_mean_size": 13.3}, "CCSD(T) on a cluster against r²SCAN+rVV10": {"on_each_pair's_order": {"agree": 0, "disagree": 0, "too_close_to_tell": 1}, "mean_difference": 0.21, "mean_absolute_difference_as_percent_of_the_mean_size": 70.0}, "RPBE against r²SCAN+rVV10": {"on_each_pair's_order": {"agree": 1, "disagree": 0}, "mean_difference": 0.58, "mean_absolute_difference_as_percent_of_the_mean_size": 193.3}, "ωB97M-V on a cluster against r²SCAN+rVV10": {"on_each_pair's_order": {"agree": 0, "disagree": 0, "too_close_to_tell": 1}, "mean_difference": 0.09, "mean_absolute_difference_as_percent_of_the_mean_size": 30.0}}}, {"quantity": "the adsorption energy, in eV"}, {"quantity": "the reaction energy, in eV", "methods_and_checks": ["Plane-wave PAW DFT on slabs in VASP 6.6.1, with no zero-point terms. A learned potential proposed the structures, r²SCAN+rVV10 converged them, and any other method is a single point on those. Where 17 saddles from the same search were set against experiments, mostly for small molecules on silicon and metals, r²SCAN+rVV10's energy from the gas was off by 0.38 eV on average (70% of their mean size), and too low in 16. Against seven measured activation energies of eliminations from silanes, halodisilanes and germanes in the gas, r²SCAN+rVV10 with zero-point terms was off by 0.18 eV on average (8%), and missed our mark on the changes between like reactions (0.28 eV off, or about 100% of their mean size). On those molecules ωB97M-V (7%) and CCSD(T) (5%) met our marks. The highest step of one atom's removal didn't predict the measured activation energies of eight whole etches of Si and SiO₂, and missed our mark. Three of those, all by halogens or their atoms, had a stage for which no path to a stable product was found, and the other five were off by 0.8 eV on average (about 80%). These checks, and any counts of repeated searches, are from calculations in our DFT code, another code. The quickest 26 of 28 steps that were searched afresh in both codes had the same sort of outcome, though in one a search found only a part of the path. Their r²SCAN+rVV10 barriers and other energies differed by a mean 0.018 eV (under 2%), and by at most 0.05 eV but for two reaction energies (0.13 and 0.28 eV), whose searches probably found different products. The other 2 weren't compared. RPBE has no dispersion term, so can put a state that dispersion binds, as it does a large adsorbed molecule, far too high. The methods' agreement is therefore also counted without it. A value “on a cluster” is a hybrid's on the slab, corrected to the named method on a cluster that is cut from it, and so isn't independent of that hybrid's."], "agreement": {"margin": 0.03, "all methods but CCSD(T) on a cluster and RPBE and ωB97M-V on a cluster": {"on_each_pair's_order": {"agree": 0, "disagree": 0, "too_close_to_tell": 1}}, "all methods": {"on_each_pair's_order": {"agree": 0, "disagree": 0, "too_close_to_tell": 1}}, "HSE06-D3(BJ) against r²SCAN+rVV10": {"on_each_pair's_order": {"agree": 0, "disagree": 0, "too_close_to_tell": 1}, "mean_difference": 0.115, "mean_absolute_difference_as_percent_of_the_mean_size": 47.9}, "rev-vdW-DF2 against r²SCAN+rVV10": {"on_each_pair's_order": {"agree": 1, "disagree": 0}, "mean_difference": 0.035, "mean_absolute_difference_as_percent_of_the_mean_size": 14.6}, "CCSD(T) on a cluster against r²SCAN+rVV10": {"on_each_pair's_order": {"agree": 0, "disagree": 0, "too_close_to_tell": 1}, "mean_difference": 0.025, "mean_absolute_difference_as_percent_of_the_mean_size": 10.4}, "RPBE against r²SCAN+rVV10": {"on_each_pair's_order": {"agree": 1, "disagree": 0}, "mean_difference": 0.06, "mean_absolute_difference_as_percent_of_the_mean_size": 25.0}, "ωB97M-V on a cluster against r²SCAN+rVV10": {"on_each_pair's_order": {"agree": 0, "disagree": 0, "too_close_to_tell": 1}, "mean_difference": 0.055, "mean_absolute_difference_as_percent_of_the_mean_size": 22.9}}}]}